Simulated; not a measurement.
{"formula": "La2Mo2O9", "space_group": "P1", "property": "refractive index and optical absorption", "method": {"name": "r²SCAN by independent particles, moved to HSE06's gap, without excitons, local fields, phonons or spin–orbit coupling", "program": "dft", "known_error": "In our tests on 54 crystals with direct gaps over 1.2 eV, it missed the refractive index measured below the gap by 3% on average, while Abbe numbers were about a quarter too high, and absorption near the edge was often only half the measured."}, "notes": ["r²SCAN misplaces the f levels of La, so the transitions from or to them are unreliable.", "The onsets share the error of HSE06's gap. In our tests on 35 oxides of early transition metals to which it gave over 4 eV, HSE06's gap was always wider than the measured one, mostly an edge of absorption, by 1.0 eV on average.", "Coordinates of k are in the reciprocal axes of the conventional cell.", "The remaining notes are on the crystal's structure and ground state.", "In a wide-gap oxide of Ti, V, Nb, Ta, Mo or W, the gap in r²SCAN is typically 0 to 15% below the measured edge of absorption, by our tests."], "structure": {"cell": {"a": 7.177, "b": 7.218, "c": 7.234, "alpha": 92.16, "beta": 91.44, "gamma": 90.25}, "sites": [["La", "1a", 0, 0, 0], ["La", "1a", 0.1788, 0.3116, 0.5004], ["La", "1a", 0.5089, 0.7889, 0.7454], ["La", "1a", 0.7367, 0.5184, 0.1749], ["Mo", "1a", 0.1838, 0.4555, 0.9768], ["Mo", "1a", 0.54, 0.9807, 0.1941], ["Mo", "1a", 0.6447, 0.3268, 0.638], ["Mo", "1a", 0.986, 0.8391, 0.5221], ["O", "1a", 0.0073, 0.9789, 0.3311], ["O", "1a", 0.0354, 0.6508, 0.0186], ["O", "1a", 0.057, 0.3222, 0.1623], ["O", "1a", 0.1034, 0.249, 0.8216], ["O", "1a", 0.1936, 0.8891, 0.6456], ["O", "1a", 0.2786, 0.5353, 0.7508], ["O", "1a", 0.3507, 0.9228, 0.0248], ["O", "1a", 0.3937, 0.1151, 0.3419], ["O", "1a", 0.3989, 0.4774, 0.0993], ["O", "1a", 0.5012, 0.1459, 0.7082], ["O", "1a", 0.5233, 0.4684, 0.4791], ["O", "1a", 0.6243, 0.8214, 0.3707], ["O", "1a", 0.6901, 0.8085, 0.0246], ["O", "1a", 0.6962, 0.1609, 0.1262], ["O", "1a", 0.7061, 0.4787, 0.8285], ["O", "1a", 0.8261, 0.9038, 0.697], ["O", "1a", 0.8424, 0.2508, 0.5217], ["O", "1a", 0.974, 0.6017, 0.4476]], "relaxed_in": "r²SCAN", "starting_structure": "a calculated one from the Alexandria database"}, "values": {"refractive_index_at_long_wavelengths": 2.12, "electronic_permittivity": 4.48, "refractive_index_at_589_nm": 2.18, "refractive_index_at_589_nm_by_polarisation": {"at 48° from b": 2.14, "at 42° from b": 2.16, "at 30° from c": 2.23}, "birefringence_at_long_wavelengths": 0.079, "birefringence_at_589_nm": 0.091, "abbe_number": 26, "onset_of_direct_absorption_at_1_per_μm_eV": 4.54, "onset_above_band_gap_eV": 0.06, "onset_of_direct_absorption_at_10_per_μm_eV": 4.84, "direct_absorption_at_589_nm_per_μm": 0, "efficiency_of_an_ideal_solar_cell_0.5_μm_thick_by_direct_absorption_percent": 0.0}, "ground_state": {"method": "r²SCAN", "program": "dft", "energy_above_hull_meV_per_atom": 22, "magnetic_order": "none"}, "notes_on_the_results": {"notes": ["Every transition is moved up by 1.08 eV, which makes the least direct gap 4.52 eV, as in HSE06. The band gap in HSE06 is 4.47 eV, and without phonons nothing is absorbed between the two.", "The transition across r²SCAN's least direct gap, at the zone-boundary point k = (0, 0.5, 0), is weak: its Kane energy 2|p|²/m is 0.06 eV, as a mean over polarisations. The first transition at that point whose mean Kane energy is 1 eV or more lies 1.96 eV higher.", "Some polarisation reaches 1 per μm at 4.52 eV, and at 4.61 eV all of them do, a spread of 0.10 eV. The first polarisation lies at 32° from a and the last at 42° from b, 86° apart.", "Up to 12 eV, the mean ε₂, smoothed, has peaks of 4.2 at 5.3 eV, 5.5 at 6.9 eV and 5.7 at 9.3 eV.", "The remaining notes are on the crystal's structure and ground state.", "Another structure of this formula, one built by analogy in space group P-1, lies 22 meV per atom below the crystal."]}, "run_times": {"this_property": ["HSE06 single point (26 atoms, 16 k-points): 33 s on 16 vCPUs (AMD EPYC).", "r²SCAN single point with independent-particle optics, 2 runs (26 atoms, 48 k-points): 34 s (1 k-point for the optics, 110 empty bands) and 9.5 min (148 empty bands) on 16 vCPUs (AMD EPYC).", "Together these used 2.8 vCPU-hours."]}}